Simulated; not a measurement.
{"formula": "CsAlVO(PO4)2·H2O", "space_group": "P2_1/c", "property": "magnetic ground state among collinear orders", "method": {"name": "r²SCAN+U (U = 1 eV on V)", "program": "dft", "known_error": "On oxides and halides with a U in our tests, it told rightly whether a magnet has a net moment or is an antiferromagnet in 158 of 184, missed measured ordered moments by 0.3 μB on average, and gave an order to 10 of 11 that really have none. Its competing phases and elements may have used any of our builds. Put on one zero, their energies agreed within 0.13 meV per atom in nine of ten, but about one magnetic run in fifty ended in another state."}, "notes": ["The moments are spins alone, and a site's is that within a sphere whose radius is about 0.4 of its atom's shortest bond.", "A label such as O5 counts that element's sites, in the structure's order.", "A U can give moments to a compound with one d electron that really has none, as it does the metal SrVO₃, and VO₂, whose ions really pair."], "caution": "Some of these results are doubtful; see the notes after them.", "values": {"magnetic_order": "antiferromagnetic", "kind_of_order_is_decided_in_this_method": false, "net_moment_μB_per_formula_unit": 0.0, "site_moments_μB": {"V": [0.72, -0.72], "O5": [0.12, -0.12]}, "list_of_orders": [{"order": "the ground state's order (spins opposed in all of the V–V pairs at 5.25 Å, all at 5.62 Å and all at 6.06 Å)", "energy_meV_per_magnetic_atom": -0.6}, {"order": "spins opposed in all of the V–V pairs at 5.25 Å, all at 5.62 Å and none at 6.06 Å", "energy_meV_per_magnetic_atom": -0.6}, {"order": "spins opposed in all of the V–V pairs at 5.25 Å, half at 5.62 Å and all at 6.06 Å", "energy_meV_per_magnetic_atom": -0.4}, {"order": "spins opposed in all of the V–V pairs at 5.25 Å, half at 5.62 Å and none at 6.06 Å", "energy_meV_per_magnetic_atom": -0.4}, {"order": "parallel spins", "energy_meV_per_magnetic_atom": 0}]}, "structure": {"cell": {"a": 8.033, "b": 8.102, "c": 14.22, "beta": 106.65}, "sites": [["Cs", "4e", 0.171, 0.03, 0.2909], ["Al", "4e", 0.2148, 0.0354, 0.9673], ["V", "4e", 0.2868, 0.5538, 0.1418], ["H", "4e", 0.4751, 0.1462, 0.4989], ["H", "4e", 0.4728, 0.2238, 0.5989], ["P", "4e", 0.0063, 0.2229, 0.5406], ["P", "4e", 0.4975, 0.1074, 0.8542], ["O", "4e", 0.0621, 0.6185, 0.4213], ["O", "4e", 0.1011, 0.2205, 0.9654], ["O", "4e", 0.1343, 0.1451, 0.6303], ["O", "4e", 0.1465, 0.6109, 0.0064], ["O", "4e", 0.206, 0.6718, 0.2067], ["O", "4e", 0.3389, 0.0547, 0.8872], ["O", "4e", 0.3441, 0.5045, 0.5864], ["O", "4e", 0.4594, 0.1215, 0.5629], ["O", "4e", 0.4671, 0.0684, 0.7466], ["O", "4e", 0.4728, 0.7088, 0.122]], "relaxed_in": "r²SCAN+U (U = 1 eV on V)", "starting_structure": "a calculated one from the Materials Project"}, "ground_state": {"method": "r²SCAN+U", "program": "dft", "energy_above_hull_meV_per_atom": 0}, "notes_on_the_results": {"notes": ["By their coarse meshes of k-points, the list's energies can be several meV off.", "The lowest orders that were compared lie within 1 meV per magnetic atom of each other, so in this method the crystal would order only below about 10 K, if at all, unless other pairs of spins couple more strongly.", "The magnetic order is undecided, since the lowest states are too close to rank with confidence. One of them has a net moment of 0.5 μB per formula unit, and the values are for another. Spins are opposed in all of the V–V pairs at 5.25 Å and in all at 5.62 Å. The spins form alternating (100) layers, 3.3 to 4.4 Å apart.", "This is the lowest state found from 14 collinear starts. The list's distances and energies, per V, are from rougher runs with fewer k-points, on the structure relaxed from parallel spins. With the full k-points, and relaxed only where that promised a gain, this state lies 0.6 meV per V below parallel spins. Relaxing this order promised next to no gain, so its structure is the one to which the parallel start relaxed. The gap depends on the order: in r²SCAN+U and on the same k-points, another state, with a net moment of 0.5 μB per formula unit, has a gap that is 0.11 eV narrower. The list leaves out further states, from −0.3 up.", "The electrons with a U may settle in several states, and this is the lowest that a search found in this cell."]}}